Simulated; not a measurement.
{"film": "amorphous In–Ga–Zn oxide (In:Ga:Zn = 2:3:1)", "defect": "an oxygen vacancy", "method": "Plane-wave PAW DFT in VASP 6.6.1, with the potentials In_d, Ga_d_GW, Zn, O and H, at 450 eV, in a periodic amorphous cell of about 72 metal atoms, made self-consistent at the one k-point (¼, ¼, ¼). Each run begins with a rough one in PBEsol, which in a charged cell gives a BRMIX warning, as it starts from neutral atoms. Every run is a single point at a structure that r²SCAN relaxed in our DFT code, in a cell that a learned potential had quenched. A defect's structure is a minimum from a search about one site. It needn't be the lowest there, nor its charge the stable one. The cell has one defect for about 100 O, and a uniform background cancels any charge. Its O are matched to the perfect film's by the least movement, which also names any vacant site, and a distance from the defect is from the nearest of that site and its H. r²SCAN and LAK are meta-GGAs, and HSE06 is a screened hybrid. A shift is a core electron's binding energy, as XPS sees it, less its element's mean in the perfect cell. An initial-state shift has no hole, and is that of the depth of r²SCAN's 1s level, for the metals too. A shift with the hole comes from the cost in total energy of taking an electron from one atom's O 1s, In 3d, Ga 2p or Zn 2p shell and out of the cell, while the valence electrons relax, without spin, and the atoms and the other core electrons are held. That cost less the 1s level's depth is set against its mean over eight O, or two atoms of that metal, drawn at random from the perfect cell, and the difference is added to the initial-state shift. A defect's cell is aligned with the perfect one on the levels of the half of the atoms that lie furthest from the defect. The atoms described are any hydroxyl's O, the nearest metal to any H on metal and, where electrons are trapped, the nearby metal or pair of metals whose spheres gain most s electrons in r²SCAN. Beside an H, those must also match the metals that hold the electrons in our DFT code. If that leaves no O or no metal, the most changed one is added, which is that within 4 Å whose 1s level the defect moves most, up or down. In, Ga and Zn count as bonded to O within 2.65, 2.35 and 2.5 Å, and to H within 2.45, 2.2 and 2.25, and H to O within 1.3.", "film's_making": "The film is modelled by 8 cubic, periodic and stoichiometric cells of 174 atoms, with no surface and no hydrogen of their own. A learned potential cooled each from a melt, at 10 K/ps from 1,900 to 700 K, at no pressure. r²SCAN relaxed the cells to zero pressure, though a cube keeps a shear stress of about 1 GPa, and aged them: it put a vacancy (neutral, and +2) or a proton at each O, or a hydride beside each metal atom, relaxed, undid that and relaxed again, and kept any form that was over 0.04 eV lower with no O–O or metal–metal bond. A wider search can still find lower ones. A sputtered or ALD film isn't made so, and its structure may differ.", "known_errors": "An initial-state shift can have the wrong sign beside a defect: in our first 450 or so defects, r²SCAN's hole added 0.4 to 1.0 eV at a hydroxyl, and took 0.3 to 1.0 eV from a metal with trapped electrons, 0.2 ± 0.1 from a hydride's metal and 0.1 ± 0.2 from an O beside a vacancy. Beside a charged defect that was alone, with no free carriers, the shifts would be roughly 0.2 eV higher for each positive charge and lower for each negative one, which can be 100% of them, and that isn't added. The few drawn atoms leave the zero of the shifts with a hole unsure by about 0.04 eV, or 8% of a shift of 0.5 eV. In five defects' cells, a cutoff of 600 eV or four k-points moved r²SCAN's shifts by at most 0.01 eV, or 2% of their mean size. Between gases, such shifts were within about 5% of those of PySCF with all electrons, though each metal had only two or three gases. No larger cell was tried, and no second code has repeated a film.", "lab_check": "Against hydroxyls' measured O 1s shifts in eight crystalline hydroxides and oxyhydroxides, r²SCAN's were 14% (0.16 eV) off on average, mostly too small, which passes our bar of 25%. LAK's and HSE06's were 12% off. In amorphous InGaZnO₄, ZnGa₂O₄ and ZnAl₂O₄, seven separations of O 1s from a metal's line, less the same in that metal's own oxide, were 92% (0.23 eV) off in r²SCAN, which misses that bar, though the sources themselves scatter by 0.1 to 0.3 eV. The shifts of metal–metal bonds in GaSe and InSe had the right sign and were 33% too small, but are too few for a test. No shift at a vacancy or a hydride was checked.", "series": "XPS shifts: oxygen vacancies in amorphous In–Ga–Zn oxide (In:Ga:Zn = 2:3:1)", "cell": {"name": "cell 2, site 93", "atoms_with_no_defect": "In24 Ga36 Zn12 O102", "side_Å": 12.98, "film's_density_g/cm³": 5.81}, "charge": "+2", "metals_about_the_vacant_site_in_the_perfect_film": "InGa2", "atoms_within_4_Å_of_the_defect_or_described_below,_by_their_numbers_in_this_cell,_xyz_in_Å": "the vacant site: 0.00 0.00 0.00; O 90: 0.12 0.34 -1.72; Ga 47: -0.19 -0.29 2.22; In 9: -0.43 2.11 -0.81; Ga 49: -0.82 -1.24 -1.84; O 158: 1.14 -1.46 1.68; O 86: -1.69 0.75 1.83; O 110: -2.28 -1.19 -0.74; O 130: -0.17 -2.81 -1.17; O 93: 1.07 0.91 2.82; O 118: -2.49 1.88 -0.83; O 98: 3.30 0.03 0.37; O 164: -0.17 3.19 0.98; O 138: 1.75 2.66 -1.25; Ga 26: 2.71 -0.45 2.06; Zn 66: -1.58 -3.10 0.21; Ga 40: -3.40 0.27 -0.88; In 17: 1.64 1.23 -2.89; Zn 61: 3.21 1.80 -0.13; O 171: 2.71 -2.51 -0.50; Zn 60: 1.21 2.76 2.35; O 141: -1.07 -1.19 3.57; Ga 53: 2.25 -3.05 1.27", "atoms": [{"line": "O 1s of atom 86", "is": "the most changed O within 4 Å", "neighbours_(and_how_many_O_each_metal_has)": "Ga at 1.87 Å (4 O), In at 2.15 Å (5 O), In at 2.18 Å (6 O)", "from_the_defect_Å": 2.6, "in_the_perfect_film": "Ga at 1.96 Å (5 O), In at 2.05 Å (5 O), In at 2.09 Å (6 O)", "moved_from_there_Å": 0.23, "initial-state_shift_in_r²SCAN_eV": 0.17, "of_which_the_change_from_the_perfect_film_eV": 0.84, "shift_with_the_hole_eV": {"r²SCAN": 0.03, "LAK": 0.05, "HSE06": 0.04}}, {"line": "Ga 2p of atom 47", "is": "the most changed metal within 4 Å", "neighbours": "O at 1.84, 1.84, 1.86 and 1.87 Å; nearest metal Ga at 2.91 Å", "from_the_defect_Å": 2.25, "in_the_perfect_film": "O at 1.85, 1.90, 1.92, 1.96 and 2.02 Å; nearest metal Ga at 2.90 Å", "moved_from_there_Å": 0.41, "initial-state_shift_in_r²SCAN_eV": 0.29, "of_which_the_change_from_the_perfect_film_eV": 0.76, "shift_with_the_hole_eV": {"r²SCAN": 0.34, "LAK": 0.29, "HSE06": 0.35}}], "other_atoms_within_4_Å": {"columns": "the atom (and its neighbours), its distance from the defect in Å, its initial-state shift in r²SCAN, and the change in that from the perfect film, in eV", "rows": ["O 90 (In2Ga, was In3Ga) 1.75 0.53 0.47", "In 9 (5 O, was 6 O) 2.30 0.61 0.58", "Ga 49 (4 O, was 5 O) 2.36 -0.15 0.30", "O 158 (Ga3) 2.50 0.04 0.76", "O 110 (Ga2Zn) 2.68 -0.21 0.36", "O 130 (Ga2Zn) 3.05 -0.24 0.31", "O 93 (Ga2Zn2) 3.15 0.40 0.31", "O 118 (In2Ga) 3.23 0.24 0.24", "O 98 (Ga2Zn) 3.33 -0.17 0.18", "O 164 (In3Zn) 3.34 0.89 0.32", "O 138 (In2GaZn) 3.42 0.52 -0.03", "Ga 26 (5 O) 3.43 -0.07 0.27", "Zn 66 (4 O) 3.48 -0.23 0.07", "Ga 40 (4 O) 3.52 -0.12 0.11", "In 17 (6 O) 3.54 -0.02 0.04", "Zn 61 (4 O) 3.68 -0.03 0.05", "O 171 (Ga3) 3.73 -0.74 0.10", "Zn 60 (4 O) 3.82 0.32 0.05", "O 141 (InGa2) 3.91 0.22 0.39", "Ga 53 (5 O) 4.00 0.05 0.37"]}, "initial-state_shifts_in_r²SCAN_of_the_cell's_101_O": {"mean_change_from_the_perfect_film_of_the_12_within_4_Å_eV": 0.35, "greatest_eV": {"here": 0.99, "at_the_same_sites_in_the_perfect_film": 1.0}, "number_over_+0.8_eV": {"here": 2, "at_the_same_sites_in_the_perfect_film": 1}}, "rough_addition_to_the_shifts_beside_the_defect_if_it_were_alone,_with_no_background_or_free_carriers,_as_a_point_charge_in_the_film's_calculated_static_permittivity_eV": 0.4, "mean_seconds_for_one_hole_on_16_vCPUs,_with_the_last_two_starting_from_r²SCAN's_orbitals": {"the start in PBEsol": 266, "r²SCAN": 412, "LAK": 504, "HSE06": 2826}, "run_times": ["r²SCAN ground state, with core levels and field gradients, in VASP, 2 runs (173 to 174 atoms): 697 to 731 s each on 16 vCPUs (AMD EPYC).", "single points with a core hole in r²SCAN, then LAK, then HSE06, in VASP, 2 runs (173 atoms): 3,441 to 4,577 s each on 16 vCPUs (Intel Xeon).", "LAK ground state, with core levels and field gradients, in VASP (173 atoms): 788 s on 16 vCPUs (AMD EPYC).", "HSE06 ground state, with core levels and field gradients, in VASP (173 atoms): 2,819 s on 16 vCPUs (Intel Xeon)."]}